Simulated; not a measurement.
{"step": "CH2N* → CH2* + N*", "face": "MnP-type RhSi(011)", "about": "Part of a network of reactions for the thermal atomic layer deposition of RhSi on itself. The slab was cut from the crystal at rev-vdW-DF2's lattice (a = 5.570, b = 3.107, c = 6.393 Å), and is 7.0 Å thick, with its lowest 50% of atoms held and Si outermost. In rev-vdW-DF2 it had the lowest surface energy of 38 endings of 9 low-index faces that aren't polar, each in its smallest cell, at chemical potentials midway between those of the film's equilibria with its two neighbouring solids. In rev-vdW-DF2's tests of this slab with Cl, CO and an adatom, a finer k-mesh than the energies' moved an energy of adsorption by up to 0.02 eV (1.2%), and more held layers by 0.05 eV (3.8%), where the percentages are of those energies' mean size. The film is taken to be this form of the crystal, though it may grow in another, or be amorphous.", "method": "Plane-wave PAW DFT in our DFT code. rev-vdW-DF2 made the structures and vibrations, from starts that learned potentials proposed, and r²SCAN+rVV10, optB88-vdW and RPBE are single points on those structures. optB88-vdW is close kin to rev-vdW-DF2, so their agreement shows little, and RPBE has no dispersion, so it binds large fragments too weakly. A star marks what is adsorbed. Each fragment is alone in its cell on a clean face, where a film that grows is crowded and rough. Energies are electronic, with no zero-point energy unless they say so. The slab is Rh48Si48, with its lowest 48 atoms held, in a cell of 1.58 nm² by 22.5 Å, with a dipole correction. Its k-mesh is 2×2 shifted for structures and 2×2 shifted for energies, which are extrapolated from a Gaussian smearing of 0.2 eV. Each energy had a search for lower electronic states. rev-vdW-DF2's also tested for a magnet, and the other methods have spin only where it found one. Wavenumbers are with the slab held still, so by the reduced mass the stretch of a bond to one of its atoms is too low, by up to about half where that atom is much the lighter. Reactants and products are each at their lowest found, and apart, from runs that aren't among those timed here. Atoms count as bonded within 1.22 times the sum of their covalent radii plus 0.1 Å, and hollows of different stacking aren't told apart.", "search": "The learned potential PET-MAD began 18 scans and 40 guesses with the bonds half made, and refined the lowest, which it also tried at 24 other places. Another learned potential climbed from 32 copies of the lowest tops. DFT tried 4 of the lowest paths, and a lower one may exist. Moves between sites and conformers are taken to be faster than the step. One calculator jumped between all these structures, which is the likely cause of any warning on its trajectory's energy.", "known_errors": ["Against 15 barriers of small molecules on Ru, Rh, Ir and NiAl, derived from measurements (three are those of functionals that match molecular beams, one of them RPBE), the mean absolute error was 0.41 eV (46% of the mean size) in rev-vdW-DF2, 0.50 (55%) in r²SCAN+rVV10, 0.35 (39%) in optB88-vdW and 0.16 (18%) in RPBE. On average rev-vdW-DF2 put the 7 from the gas 0.56 eV (77%) too low, the 5 splittings on the surface 0.29 eV (31%) too low and the 3 recombinations 0.28 eV (22%) too high. In rev-vdW-DF2, 29 differences between them of over 0.2 eV (0.87 on average) were 58% off, and 86% had the right sign. So rev-vdW-DF2 missed our pass mark (0.2 eV and 25%, with differences under 50% off and 85% right in sign). RPBE met it. Trends between faces are barely tested. No measured case had a halogen, a precursor or a large ligand, or was on Mo or a silicide.", "A random 162 steps were searched again on PET-MAD alone, about three times as hard and from another seed. In rev-vdW-DF2 its top was over 0.1 eV lower (about 14% of a typical barrier) in 24, and that much higher in 11. Only 10 of the lower ones were converged saddles that lead to the products, and those were at most 0.5 eV lower.", "As a test of the program alone, VASP made r²SCAN+rVV10 single points on the same structures for 1099 steps of smaller fragments without spin. Its barriers differed from our DFT code's by a mean 0.004 eV (0.6% of their mean size), and by at most 0.03."], "outcome": "The top is a saddle that was converged on DFT's forces, with a negative curvature along its mode. DFT relaxations from its two sides gave the structures before and after it. Those could stop at 0.05 eV/Å, so either may be a shelf and no true minimum.", "top_above_the_reactants_eV": {"rev-vdW-DF2": 1.98, "r²SCAN+rVV10": 2.04, "optB88-vdW": 2.02, "RPBE": 2.22, "range": "0.24 eV, 12% of their mean size (0.06 eV without RPBE)"}, "reaction_energy_eV": {"rev-vdW-DF2": 0.88, "r²SCAN+rVV10": 0.91, "optB88-vdW": 0.91, "RPBE": 1.13, "range": "0.25 eV, 26% of their mean size (0.03 eV without RPBE)", "signs": "agree"}, "rates": {"about": "By transition-state theory, at kT/h over the highest in free energy of the top and the two sides, with no tunnelling, diffusion or count of equivalent paths. Where two fragments meet, a constant is per site, and is to be multiplied by both coverages. The adsorbate's atoms vibrate harmonically on a rigid slab, with imaginary modes and those under 50 cm⁻¹ raised to that, which understates the entropy of what is loosely bound.", "°C": [200, 300, 400], "forward": {"rev-vdW-DF2_zero_point_change_to_the_top_eV": -0.05, "rev-vdW-DF2_prefactor_over_the_top_at_300_°C_per_s": "4.8e+11", "log10_rate_constant_per_s": {"rev-vdW-DF2": [-8.8, -5.2, -2.7], "r²SCAN+rVV10": [-9.5, -5.8, -3.2], "optB88-vdW": [-9.3, -5.6, -3.0], "RPBE": [-11.4, -7.3, -4.5], "range": [2.6, 2.1, 1.8], "range_without_RPBE": [0.7, 0.6, 0.5]}}, "backward": {"rev-vdW-DF2_zero_point_change_to_the_top_eV": -0.02, "rev-vdW-DF2_prefactor_over_the_top_at_300_°C_per_s": "7.6e+12", "log10_rate_constant_per_s": {"rev-vdW-DF2": [1.3, 3.4, 4.8], "r²SCAN+rVV10": [0.9, 3.0, 4.5], "optB88-vdW": [1.2, 3.3, 4.7], "RPBE": [1.5, 3.5, 4.9], "range": [0.6, 0.5, 0.4], "range_without_RPBE": [0.4, 0.4, 0.3]}}}, "in_rev-vdW-DF2": {"apart": {"CH2N*": "N to 1 Si", "CH2*": "C to 1 Rh and 1 Si", "N*": "N to 2 Rh and 2 Si"}, "along_the_path": {"before": {"eV_against_the_top_on_the_structures_mesh": -1.34, "parting_C1–N4_Å": 1.48, "bonded": "C to 1 Si; N to 2 Rh and 1 Si"}, "top": {"eV_against_the_top_on_the_structures_mesh": 0.0, "parting_C1–N4_Å": 2.14, "bonded": "C to 1 Si; N to 2 Rh and 1 Si"}, "after": {"eV_against_the_top_on_the_structures_mesh": -0.61, "parting_C1–N4_Å": 2.6, "bonded": "C to 1 Rh and 1 Si; N to 2 Rh and 1 Si"}}, "at_the_top": {"bonds_to_the_slab_Å": {"C1–Si(s)": [1.84], "N4–Si(s)": [1.7], "N4–Rh(s)": [2.11, 2.32]}, "own_bonds_Å": {"C1–H2": 1.09, "C1–H3": 1.1}, "bader_charge_e": -1.87, "bader_charges_e": {"C1": -0.7, "H2": 0.08, "H3": 0.06, "N4": -1.31}, "work_function_eV": {"clean": 4.84, "with_it": 4.74}, "d_band_centre_of_the_bonded_atoms_when_clean_eV": -2.06, "largest_move_of_a_slab_atom_Å": 0.4, "wavenumbers_cm-1": "389i 179 223 373 549 606 677 758 914 1352 2992 3110", "structure_Å": "C1 0.00 0.00 1.73; H2 0.45 -0.45 2.61; H3 -0.97 0.47 1.94; N4 0.36 -1.97 0.97; Si(s) 0.92 0.49 0.21; Rh(s) 1.48 -1.77 -0.80; Rh(s) -1.07 -0.84 -0.46; Si(s) -0.61 -3.18 0.27"}}, "run_times": ["a search for a fragment's poses with the learned potential PET-MAD (100 atoms): 382 s on 16 vCPUs (Intel Xeon).", "a search for a step's saddles with the learned potential PET-MAD (100 atoms): 997 s on 16 vCPUs (AMD EPYC).", "rev-vdW-DF2 search for a saddle and its ends in our DFT code, with the learned potential PET-MAD choosing the steps, 2 runs (100 atoms): 621 to 911 s each on 16 vCPUs (AMD EPYC, Intel Xeon).", "rev-vdW-DF2 relaxation of a slab in our DFT code (96 atoms): 34 s on 16 vCPUs (AMD EPYC).", "rev-vdW-DF2 single point on a slab in our DFT code, with a search for lower electronic states, 3 runs (96 to 100 atoms): 20 to 833 s each on 16 vCPUs (AMD EPYC, Intel Xeon).", "r²SCAN+rVV10 single point on a slab in our DFT code, with a search for lower electronic states, 2 runs (96 to 100 atoms): 98 to 136 s each on 16 vCPUs (AMD EPYC).", "optB88-vdW single point on a slab in our DFT code, with a search for lower electronic states, 2 runs (96 to 100 atoms): 34 to 86 s each on 16 vCPUs (AMD EPYC, Intel Xeon).", "RPBE single point on a slab in our DFT code, with a search for lower electronic states, 2 runs (96 to 100 atoms): 19 to 24 s each on 16 vCPUs (AMD EPYC).", "searches for saddles and their ends with a learned potential, and not DFT (100 atoms): 5 s on one shared H100.", "rev-vdW-DF2 force constants of an adsorbate by finite differences in our DFT code (100 atoms): 428 s on 16 vCPUs (AMD EPYC)."]}